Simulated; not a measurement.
{"formula": "Sc3WO7", "space_group": "C222_1", "property": "surface energy and band edges", "of": {"face": "(0 1 1)", "terminations": ["3 O, with 2 O at 0.27 Å beneath it as cut", "3 O, with 2 O at 0.27 Å beneath it as cut"]}, "method": {"name": "r²SCAN+U (U = 3 eV on W) on a slab", "program": "dft", "known_error": "Magnets with a gap are untested, and on ten faces of other crystals ionisation energies were on average 0.8 eV too low in r²SCAN and 0.4 eV off in HSE06, and up to 1.7 and 1.1 too low. No slab in those tests had a U."}, "notes": ["The slab was started in the crystal's magnetic order, and no other was tried at the face.", "The moments are sizes, for each element's outermost atoms, however deep those lie. Each is within a sphere whose radius is about 0.4 of its atom's shortest bond, so a change in that bond at the face changes the value by that alone.", "The cut breaks 13.7 Sc–O (2.09 to 2.31 Å) and 2.3 W–O (1.96 to 1.97 Å) bonds per nm², for the two new faces together.", "The slab's two sides end in the same planes, but their atoms may lie differently, so its energy and stress are their means, and any pair of numbers has one for each.", "The slab is bare and stoichiometric. A learned potential (PET-OMat) chose its cut and starting positions, from which r²SCAN+U relaxed it, with its middle held. A reconstruction may have been missed.", "The values leave out spin–orbit coupling.", "The remaining notes are on the crystal's structure and ground state.", "The gap in r²SCAN+U may be too narrow, but a U on Mo or W can also open a gap in a crystal that is really a metal.", "The magnetic orders were compared without spin–orbit coupling, which is strong on W, and can change which is lowest.", "r²SCAN+U can choose the wrong magnetic order, or give one to a crystal that really has none.", "A U can give moments to a compound with one d electron that really has none, as it does the metal SrVO₃, and VO₂, whose ions really pair."], "caution": "Some of these results are doubtful; see the notes after them.", "values": {"mean_surface_energy_J_per_m2": 0.76, "ionisation_energy_eV": [5.44, 5.39], "electron_affinity_eV": [3.69, 3.65], "mean_tensile_surface_stress_averaged_over_directions_N_per_m": 3.3, "outer_atoms_move_out_from_slab_middle_A": [{"O": {"least": -0.08, "greatest": 0.2}}, {"O": {"least": -0.09, "greatest": 0.21}}], "moment_within_spheres_of_topmost_atoms_μB": [{"W": {"least": 0.01, "greatest": 0.66}}, {"W": {"least": 0.01, "greatest": 0.65}}], "their_moment_within_spheres_in_the_crystal_μB": [{"W": 0.4}, {"W": 0.4}]}, "structure": {"cell": {"a": 7.186, "b": 9.994, "c": 7.003}, "sites": [["Sc", "4a", 0.0388, 0, 0], ["Sc", "8c", 0.2306, 0.2637, 0.7556], ["W", "4a", 0.5041, 0, 0], ["O", "4b", 0, 0.1309, 0.25], ["O", "4b", 0, 0.5895, 0.25], ["O", "4b", 0, 0.8606, 0.25], ["O", "8c", 0.1915, 0.3689, 0.0398], ["O", "8c", 0.2111, 0.3769, 0.4696]], "relaxed_in": "r²SCAN+U (U = 3 eV on W)", "starting_structure": "a calculated one from the Alexandria database", "slab": {"atoms": 264, "thickness_A": 17.2, "surface_cell": {"a": 7.19, "b": 24.41, "gamma": 90.0}}}, "ground_state": {"method": "r²SCAN+U", "program": "dft", "energy_above_hull_meV_per_atom": 76, "magnetic_order": "antiferromagnetic", "kind_of_order_is_decided_in_this_method": false}, "notes_on_the_results": {"notes": ["The surface energy isn't converged with thickness, or else the two slabs' spins or orbitals are in different states: a thinner slab gives 0.82 J/m².", "Relaxed in a learned potential, the crystal itself gains a little by distorting, which may have lowered this surface energy by up to 0.07 J/m².", "A calculation of the band edges in HSE06 failed.", "In the slab's middle, the orbitals that have a U started from the crystal's own filling. Near its faces they went on from a thinner slab's, which had started from that too. The free atoms were slightly shaken. Some or all of the outer W ions ended in another filling than the crystal's. The outer ions' other fillings weren't searched, and one may lie lower.", "Another cut of this face gives 0.78 J/m², as the mean of its two sides.", "The remaining notes are on the crystal's structure and ground state.", "The lowest calculated mixture of competing phases rests on the fitted energy of W, with which that metal's compounds are usually off by 0.1 eV for each of its atoms, and seldom by over 0.3. Alloys and other metal-rich compounds of W are left out in r²SCAN+U, and one of them might lower the mixture.", "In its magnetic order, a distortion shifts atoms by up to 0.01 Å, which is averaged out in the structure that is given.", "A U works against bonds between atoms of Mo or W, and favours moments in their place: in our tests with r²SCAN, it removed the pairs of MoO₂'s measured structure, and took the real La₂Mo₂O₇ from 9 to 67 meV per atom above the hull. Here such atoms have moments and lie near enough to bond, so those moments, the structure and any gap may be false, and the crystal may seem more stable than it is."]}, "run_times": {"this_property": ["The learned potential PET-OMat, first guess at the structure, which DFT may not use (44 atoms): 17 s on 4 vCPUs (AMD EPYC).", "The learned potential PET-OMat, screening and relaxations of candidate slabs, 4 runs: from 3.8 min (at most 96 atoms, 1 face) to 21 min (at most 200 atoms, 8 faces) on 16 vCPUs, summing to 36 min.", "r²SCAN+U single point, 26 runs (spin-polarised): from 43 s (44 atoms, 27 k-points) to 59 min (264 atoms, 3 k-points, cell with vacuum) on 16 vCPUs (Intel Xeon), summing to 3.2 h.", "r²SCAN+U relaxation in a fixed cell, 13 runs (spin-polarised): from 1.7 min (44 atoms, 27 k-points, 6 steps) to 19 min (132 atoms, 6 k-points, cell with vacuum, 18 steps) on 16 vCPUs, summing to 1.8 h.", "r²SCAN+U relaxation in a fixed cell, 2 runs (264 atoms, 3 k-points, spin-polarised, cell with vacuum): 15 min (8 steps) and 27 min (9 steps) on 32 vCPUs (Intel Xeon).", "r²SCAN+U single point with band energies, 7 runs (spin-polarised): from 15 s (44 atoms, 16 k-points, bands at 1 k-point) to 32 min (264 atoms, 3 k-points, bands at 11 k-points, cell with vacuum) on 16 vCPUs (Intel Xeon), summing to 2.0 h.", "HSE06 single point (44 atoms, 16 k-points, spin-polarised): 3.0 min on 16 vCPUs (Intel Xeon).", "HSE06 single point (44 atoms, 16 k-points, spin-polarised): 1.8 min on 32 vCPUs (Intel Xeon).", "PBEsol+U single point (44 atoms, 6 k-points, spin-polarised): 41 s on 4 vCPUs (Intel Xeon Platinum 8488C).", "PBEsol+U single point (44 atoms, 6 k-points, spin-polarised): 3 s on one H100 GPU.", "PBEsol+U search for the lowest filling of the orbitals (44 atoms, 6 k-points, spin-polarised, light settings): 79 s on 16 vCPUs (Intel Xeon).", "HSE06 single point, out of memory (176 atoms, 2 k-points, spin-polarised, cell with vacuum): 35 s on 16 vCPUs (Intel Xeon).", "HSE06 single point, 5 runs (spin-polarised, cell with vacuum): from 91 min (88 atoms, 4 k-points) to 11 h (176 atoms, 2 k-points) on 32 vCPUs (Intel Xeon), summing to 19 h.", "Together these used 749 vCPU-hours and 3 s of an H100.", "These runs were for 6 cuts of its faces together."]}}